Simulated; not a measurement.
{"formula": "MgCd4Se5", "space_group": "R3m", "property": "second-order optical susceptibility", "method": {"name": "r²SCAN perturbation theory to third order, for the electrons at low frequency with the ions held, on the structure from r²SCAN+rVV10", "program": "The DFT code, with our own scripts for the figures over directions", "known_error": "In our tests on CdTe, ZnGeP₂, GaAs and ZnO, whose gaps in r²SCAN are under 1.5 eV, the largest entries were 1.2, 1.2, 1.35 and 3.2 times those measured with infrared light (ZnO's by Zu et al., arXiv:2304.14532), and a smaller entry was far rougher."}, "notes": ["The response has local fields but no excitons, and keeps r²SCAN's own gap, which is about 1.3 eV on its k-mesh, though a mesh can miss the band edges.", "d is half of χ⁽²⁾, in Voigt's notation with x along a and z along c. Symmetry, and Kleinman's at low frequency, gives the entries that aren't listed, and all change sign in the inverted crystal.", "A powder's d is Kurtz and Perry's root mean square over orientations, which ignores phase matching. The largest d is a size, without its sign.", "The remaining notes are on the crystal's structure and ground state.", "The gap in r²SCAN+rVV10 is typically 20 to 30% too narrow, by our tests."], "values": {"powder_d_pm_per_V": 20.4, "largest_d_with_pump_and_harmonic_polarised_alike_pm_per_V": 28.5, "light_polarised_for_that_d": "at θ = 71° from z and φ = −30° from x", "d_pm_per_V": {"d33": -25.5, "d22": 21.1, "d31": 13.2}, "refractive_indices_for_light_polarised": {"across c": 2.447, "along c": 2.424}, "miller_ratio_pm_per_V": 0.168}, "structure": {"cell": {"a": 4.292, "c": 52.504}, "sites": [["Mg", "3a", 0, 0, 0], ["Cd", "3a", 0, 0, 0.1998], ["Cd", "3a", 0, 0, 0.3982], ["Cd", "3a", 0, 0, 0.6005], ["Cd", "3a", 0, 0, 0.7991], ["Se", "3a", 0, 0, 0.1495], ["Se", "3a", 0, 0, 0.3478], ["Se", "3a", 0, 0, 0.5503], ["Se", "3a", 0, 0, 0.7488], ["Se", "3a", 0, 0, 0.9512]], "relaxed_in": "r²SCAN+rVV10", "starting_structure": "a calculated one from the Alexandria database"}, "ground_state": {"method": "r²SCAN+rVV10", "program": "dft", "energy_above_hull_meV_per_atom": 7, "magnetic_order": "none"}, "notes_on_the_results": {"notes": ["Miller's ratio is the powder's d over the cube of the mean linear susceptibility. The run bounds its own numerical error at 0.01 pm/V in an entry of d."]}, "run_times": {"this_property": ["r²SCAN DFPT Raman tensors and χ⁽²⁾ with their ground state (10 atoms, 49 k-points, 392-point k-mesh for the density and further k-points of its own for the field's response): 10 min on 16 vCPUs (AMD EPYC)."]}}